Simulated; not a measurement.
{"formula": "LaAu8Zn4", "space_group": "I4/mmm", "property": "plasma frequency and Fermi velocity", "method": {"name": "r²SCAN", "program": "The DFT code and BoltzTraP2 26.3.1", "known_error": "In our tests on 28 metals, its plasma frequencies missed the measured ones by 13% in the median and were mostly too high, most of all in the magnets Fe and FeSn, at 1.7 and 2.6 times the measured."}, "notes": ["BoltzTraP2 interpolated the bands from 574 irreducible k-points. The sums over the Fermi surface are at 300 K, without spin–orbit coupling. The plasma frequency is Drude's, unscreened. All electrons are taken to have one mean free path λ, which isn't calculated. Correlations that make electrons heavier are left out."], "structure": {"cell": {"a": 9.281, "c": 5.367}, "sites": [["La", "2a", 0, 0, 0], ["Au", "8i", 0.3367, 0, 0], ["Au", "8j", 0.2804, 0.5, 0], ["Zn", "8f", 0.25, 0.25, 0.25]], "relaxed_in": "r²SCAN", "starting_structure": "a calculated one from the Alexandria database"}, "values": {"plasma_frequency_eV": 5.49, "rms_fermi_velocity_1e5_m_per_s": 7.96, "resistivity_times_mean_free_path_1e-16_ohm_m2": 13.5, "lowest_plasma_frequency_eV": 5.39, "highest_plasma_frequency_eV": 5.54, "resistivity_times_mean_free_path_along_best_axis_1e-16_ohm_m2": 13.5, "resistivity_times_mean_free_path_along_worst_axis_1e-16_ohm_m2": 13.5}, "ground_state": {"method": "r²SCAN", "program": "dft", "energy_above_hull_meV_per_atom": 3, "magnetic_order": "none"}, "notes_on_the_results": {"notes": ["The plasma frequency is 5.54 eV in the ab plane and 5.39 along c, with a root mean square of 5.49. On their own k-mesh, these sums have 0.32 states per eV and atom at the Fermi level."]}, "run_times": {"this_property": ["r²SCAN single point with band energies (13 atoms, 180 k-points, bands at 42 k-points): 21 s on 4 vCPUs (AMD EPYC).", "r²SCAN single point with band energies, 6 runs (13 atoms, 180 k-points): from 14 s (bands at 94 k-points) to 38 s (bands at 320 k-points) on 16 vCPUs (AMD EPYC), summing to 3.0 min.", "BoltzTraP2, band interpolation and Boltzmann transport, 4 runs (13 atoms): from 6 s (6 bands, 42 irreducible k-points) to 8 s (7 bands, 574 irreducible k-points) on 4 vCPUs (AMD EPYC), summing to 30 s.", "Together these used 51 vCPU-minutes."]}}